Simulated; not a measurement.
{"reaction": "[Co(H₂PO₄)₂(H₂O)₄] + H₂PO₄⁻ ⇌ [Co(H₂PO₄)₃(H₂O)₃]⁻ + H₂O", "what": "Binding of H₂PO₄⁻, to give Co(II) with 3 × phosphate, at a net charge of −1", "ligand": {"name": "phosphate", "as_a_neutral_molecule": "H₃PO₄", "SMILES_without_its_movable_protons,_and_with_its_donors_numbered": "[O-:1]P([O-:2])([O-:3])=[O:4]"}, "about": "An equilibrium in water at 25 °C and infinite dilution, of the sort that decides what wet etches, cleans and polishes dissolve and keep in solution. A complex here has one central atom, and is given in its lowest form found, with whatever number of bound waters that has. Ions and ligands are crossed to fill series, so many of these species would really precipitate, polymerise or react further, or form too slowly to be seen, and none of that is considered.", "series": ["Binding of H₂PO₄⁻, to give M(II) with 3 × phosphate, at a net charge of −1", "Binding of L, with a charge of −1, to give Co(II) with 3 × L, at a net charge of −1", "Binding of H₂PO₄⁻, to give Co(II) with n × phosphate, at a net charge of +2 − n"], "method": {"solvent": "There are two models of the water, both inside a continuum. The fuller one gives each solute 12 explicit outer waters, beyond any that are bound to its centre. The other has no outer waters. The continuum has no hydrogen bonds, and hydrates small or highly charged ions too weakly, so without outer waters a reaction that neutralises charge is often too favourable by many powers of ten.", "structures": "The learned potential OrbMol-v2, with a cheap continuum and corrections from DFT, searched the number of bound waters, the donors, the protons' places, the shape and the conformation. The lowest forms were then relaxed in B3LYP-D4 by PySCF, in C-PCM water with SMD's radii, with def2-SVP on H to F, def2-TZVP on heavier atoms (less the main groups' f functions), and diffuse functions on N, chalcogens and halogens. They were ranked by their free energy in ωB97M-V, the main method, less 8 kJ/mol for each bound water, which is our estimate of its gain from outer waters. The lowest was given outer waters, as were any close second and any likely form with one or two more bound waters, which may last only among outer ones. The lowest of those was then taken, by that method and the potential's vibrations, or by DFT's own where those were in doubt. It's used in every method. The model with no outer waters uses the form from which that cluster was begun, which needn't be its own lowest. Except under its clusters, a species is described below as it is with no outer waters.", "outer_waters": "The learned potential searched about 250 arrangements of the outer waters on that form, and B3LYP-D4 relaxed the whole of the likeliest cluster in which the solute keeps its protons and ligands. Its vibrations are from one-sided differences of DFT's forces, less the potential's estimate of their anharmonic error. A solute X has the chemical potential of X(H₂O)₁₂, less that of (H₂O)₁₂ at a twelfth of the liquid's concentration. One minimum so stands for the liquid's many arrangements. Bound waters may come off as it relaxes, which leaves more than 12 outer ones, and those further ones are subtracted at water's own chemical potential. The solute's conformation isn't searched again among the waters, so it may keep an inner hydrogen bond that they would really open. A free ligand, or an ion with only water's ligands, usually has the mean of two or three independent searches. Any CCSD(T) value with outer waters is ωB97M-V's, plus what CCSD(T) changes in the reaction without them, in which each proton is for this counted as H₃O⁺ less H₂O. There is none if a species has another form among the waters.", "free_energies": "All methods share the terms for nuclear motion: a rigid rotor with B3LYP-D4's unscaled harmonic vibrations, from differences of its forces, with Grimme's free-rotor entropy for modes under about 100 cm⁻¹. Small imaginary wavenumbers, which waters' nearly free turns often give, count as real. The terms include the spin's multiplicity and the symmetry number, which for a complex and its clusters is that of its donors on the nearest ideal polyhedron, halved if it's chiral and its ligand isn't. A linear complex has the whole molecule's, if that is larger. Other forms, conformers and orbital degeneracy aren't counted. Solutes are at 1 mol/L, and water is the pure liquid.", "stand_ins": "So it searched again, with a closed-shell element standing in for the centre, for the forms and outer waters of [Co(H₂PO₄)₃(H₂O)₃]⁻. DFT relaxed both results with the real element, and the second was taken if it was clearly lower or a new form.", "energies": "Final energies are single points by PySCF, in the def2-TZVPD basis with density fitting, in SMD's continuum of water at 25 °C, with SMD18's radii for Br and I and at least 2 Å for each metal. Elements past Kr have def2's scalar-relativistic core potentials, and there is no other relativity, no spin–orbit coupling and no counterpoise correction. The second continuum is C-PCM, with 1.2 times the van der Waals radii (1.32 Å for H, and at least 2.4 Å for metals) and no surface tensions. The values in a vacuum are on the same structures. There most ions with two or more negative charges don't bind their last electrons, which only the basis holds in. Open shells are unrestricted. Several fillings of the centre's open shell were tried where its levels lie close.", "water": "With outer waters, a water molecule's chemical potential is the step from (H₂O)₁₂ to (H₂O)₁₃, by the means of about 16 searches of each. Without them, it's that of one molecule in the continuum, at 55.34 mol/L.", "properties": "Charges, spins and Wiberg's bond orders are of ωB97M-V's orbitals in SMD, in intrinsic atomic orbitals that are built on the free atoms' Hartree–Fock orbitals. The frontier levels are that calculation's too, where the lowest empty one is often a diffuse state, and the dipole is about the centre of mass.", "tests": "Of 464 species that were searched again with twice the starts, 13 came out over 14 kJ/mol lower with outer waters, which is 2.5 powers of ten in a constant, and 13 as much higher. The largest fall was 25 kJ/mol. Of 925 searches of outer waters on ions that had several, 1 ended over 25 kJ/mol above their middle one, or the lower of two. Such a stray is left out, but wouldn't be noticed in a complex with a ligand, which nearly always has only one. In 189 reactions with no outer waters, ωB97M-V/def2-QZVPPD was 2.9 kJ/mol from the main method on average (4.2% of their free energies' mean size). In 189 reactions with no outer waters, ωB97M-V by Psi4 was 0.9 kJ/mol from the main method on average (1.3% of their free energies' mean size).", "runs": "The runs below include those on rival forms, whose warnings needn't apply to the forms that are used."}, "results": [{"model": "with 12 outer waters", "equation": "[Co(H₂PO₄)₂(H₂O)₄] + H₂PO₄⁻ ⇌ [Co(H₂PO₄)₃(H₂O)₃]⁻ + H₂O", "known_error": "Against 553 binding constants that were measured, or follow from measured constants, ωB97M-V's values with 12 outer waters were 2.5 powers of ten off on average (50% of their mean size), with a mean error of +1.8. The other methods' average misses were: PBE0-D3(BJ) 3.3, r²SCAN-D4 2.9, CCSD(T) 2.5 (on 131). Between like-charged cases that differ only in the ion or the ligand, the 2741 changes were off by 67% of their measured mean size, and 92% of the 1754 of a power of ten or more had the right sign. Within one oxidation state, the 2708 changes were off by 67% of their measured mean size, and 92% of the 1736 of a power of ten or more had the right sign. The check of ωB97M-V, whose marks were 2 powers of ten, 50% and 85%, was missed. For the 270 with a ligand that we class, like this one, as binding by one donor, the mean error was +0.3, with a standard deviation of 1.9. For the 16 with this case's charges, the mean error was −0.1, with a standard deviation of 2.0. For the 52 with this ion, the mean error was +2.8, with a standard deviation of 2.4. For the 30 with this ligand, the mean error was −0.5, with a standard deviation of 2.0.", "scatter": "Independent searches of one solute's outer waters scatter by about 6 kJ/mol, which here is a standard deviation of about 1.5 in the value.", "log₁₀ K of binding": {"ωB97M-V": -1.2, "PBE0-D3(BJ)": -1.3, "r²SCAN-D4": -2.4}, "agreement": "The 3 methods agree in sign, and span 1.2, or 100% of ωB97M-V's value. They share the structures and the model of the water, whose errors aren't in that spread."}, {"model": "with no outer waters", "equation": "[Co(H₂PO₄)₂(H₂O)₄] + H₂PO₄⁻ ⇌ [Co(H₂PO₄)₃(H₂O)₃]⁻ + H₂O", "known_error": "Against 553 binding constants that were measured, or follow from measured constants, ωB97M-V's values with no outer waters were 9.3 powers of ten off on average (185% of their mean size), with a mean error of +9.3. The other methods' average misses were: PBE0-D3(BJ) 10.0, r²SCAN-D4 10.1, LC-ωPBE-D3(BJ) 10.4, CCSD(T) 9.1 (on 188). Between like-charged cases that differ only in the ion or the ligand, the 2741 changes were off by 121% of their measured mean size, and 93% of the 1754 of a power of ten or more had the right sign. Within one oxidation state, the 2708 changes were off by 120% of their measured mean size, and 93% of the 1736 of a power of ten or more had the right sign. The check of ωB97M-V, whose marks were 2 powers of ten, 50% and 85%, was missed. For the 270 with a ligand that we class, like this one, as binding by one donor, the mean error was +6.9, with a standard deviation of 5.1. For the 16 with this case's charges, the mean error was +8.7, with a standard deviation of 4.2. For the 52 with this ion, the mean error was +7.8, with a standard deviation of 5.1. For the 30 with this ligand, the mean error was +6.5, with a standard deviation of 3.8.", "log₁₀ K of binding": {"ωB97M-V": 4.2, "PBE0-D3(BJ)": 4.6, "r²SCAN-D4": 4.7, "LC-ωPBE-D3(BJ)": 4.6}, "agreement": "The 4 methods agree in sign, and span 0.5, or 12% of ωB97M-V's value. They share the structures and the model of the water, whose errors aren't in that spread.", "in_another_continuum": {"ωB97M-V in C-PCM": 5.6}}], "free_energy's_parts_kJ_per_mol": {"ωB97M-V energy in a vacuum": -164.8, "ωB97M-V SMD solvation": 108.9, "B3LYP-D4 nuclear motion, with spin and symmetry": 32.1, "total with no outer waters": -23.8, "ωB97M-V change to the model with outer waters": 30.5, "total with 12 outer waters": 6.7}, "species": [{"species": "[Co(H₂PO₄)₂(H₂O)₄]", "spin": "quartet", "spins_tried": ["quartet"], "ωB97M-V_⟨S²⟩": 3.754, "coordination_number": 6, "shape": "octahedral", "opposite_each_other": ["H₂O and H₂O", "H₂O and phosphoryl O of H₂PO₄", "H₂O and phosphoryl O of H₂PO₄"], "bonds_to_the_centre": [{"donor": "phosphoryl O of H₂PO₄", "B3LYP-D4_lengths_Å": [2.093, 2.113], "ωB97M-V_bond_orders": [0.18, 0.17]}, {"donor": "H₂O", "B3LYP-D4_lengths_Å": [2.13, 2.14, 2.144, 2.158], "ωB97M-V_bond_orders": [0.15, 0.16, 0.15, 0.15]}], "ωB97M-V_charges_e": {"Co": 1.42, "H₂PO₄, on average": -0.82, "H₂O, on average": 0.06}, "ωB97M-V_spin_on_the_centre": 2.8, "the_ligands'_movable_protons_are_on": {"phosphoryl O": 4}, "most_positive_proton": {"on": "O", "ωB97M-V_charge_e": 0.439, "B3LYP-D4_bond_length_Å": 0.973}, "ωB97M-V_levels_eV": {"highest filled": -10.006, "lowest empty": 0.54}, "ωB97M-V_dipole_D": 14.91, "ωB97M-V_SMD_solvation_energy_kJ_per_mol": -215.9, "B3LYP-D4_zero_point_energy_kJ_per_mol": 465.7, "symmetry_number": 2, "searched": {"relaxations by the learned potential": 924, "constitutions ranked by DFT": 85, "forms that DFT began to relax": 13}, "its_clusters_with_outer_waters": [{"hydrogen_bonds_given_to_the_outer_waters": 8, "hydrogen_bonds_taken_from_them": 7, "ωB97M-V_charge_on_them_e": 0.23, "B3LYP-D4_bonds_to_the_centre_Å": {"phosphoryl O of H₂PO₄": [2.079, 2.164], "H₂O": [2.126, 2.13, 2.16, 2.172]}, "ωB97M-V_chemical_potential_less_that_with_no_outer_waters_kJ_per_mol": -40.0}]}, {"species": "H₂PO₄⁻", "spin": "singlet", "the_ligands'_movable_protons_are_on": {"phosphoryl O": 2}, "most_positive_proton": {"on": "O", "ωB97M-V_charge_e": 0.425, "B3LYP-D4_bond_length_Å": 0.972}, "ωB97M-V_most_negative_donor's_charge_e": -1.15, "ωB97M-V_levels_eV": {"highest filled": -10.237, "lowest empty": 0.925}, "ωB97M-V_dipole_D": 7.3, "ωB97M-V_SMD_solvation_energy_kJ_per_mol": -314.3, "B3LYP-D4_zero_point_energy_kJ_per_mol": 95.9, "symmetry_number": 1, "searched": {"relaxations by the learned potential": 176, "constitutions ranked by DFT": 1, "forms that DFT began to relax": 2}, "its_clusters_with_outer_waters": [{"hydrogen_bonds_given_to_the_outer_waters": 2, "hydrogen_bonds_taken_from_them": 7, "ωB97M-V_charge_on_them_e": -0.21, "ωB97M-V_chemical_potential_less_that_with_no_outer_waters_kJ_per_mol": -25.5}, {"hydrogen_bonds_given_to_the_outer_waters": 2, "hydrogen_bonds_taken_from_them": 8, "ωB97M-V_charge_on_them_e": -0.24, "ωB97M-V_chemical_potential_less_that_with_no_outer_waters_kJ_per_mol": -30.9}, {"hydrogen_bonds_given_to_the_outer_waters": 2, "hydrogen_bonds_taken_from_them": 6, "ωB97M-V_charge_on_them_e": -0.21, "ωB97M-V_chemical_potential_less_that_with_no_outer_waters_kJ_per_mol": -27.9}]}, {"species": "[Co(H₂PO₄)₃(H₂O)₃]⁻", "spin": "quartet", "spins_tried": ["quartet"], "ωB97M-V_⟨S²⟩": 3.754, "coordination_number": 6, "shape": "octahedral", "opposite_each_other": ["H₂O and phosphoryl O of H₂PO₄", "H₂O and phosphoryl O of H₂PO₄", "H₂O and phosphoryl O of H₂PO₄"], "bonds_to_the_centre": [{"donor": "phosphoryl O of H₂PO₄", "B3LYP-D4_lengths_Å": [2.053, 2.14, 2.159], "ωB97M-V_bond_orders": [0.2, 0.16, 0.15]}, {"donor": "H₂O", "B3LYP-D4_lengths_Å": [2.145, 2.149, 2.152], "ωB97M-V_bond_orders": [0.15, 0.15, 0.15]}], "ωB97M-V_charges_e": {"Co": 1.42, "H₂PO₄, on average": -0.85, "H₂O, on average": 0.04}, "ωB97M-V_spin_on_the_centre": 2.8, "the_ligands'_movable_protons_are_on": {"phosphoryl O": 6}, "most_positive_proton": {"on": "O", "ωB97M-V_charge_e": 0.441, "B3LYP-D4_bond_length_Å": 0.973}, "ωB97M-V_levels_eV": {"highest filled": -9.936, "lowest empty": 0.62}, "ωB97M-V_dipole_D": 18.27, "ωB97M-V_SMD_solvation_energy_kJ_per_mol": -390.5, "B3LYP-D4_zero_point_energy_kJ_per_mol": 505.0, "symmetry_number": 3, "searched": {"relaxations by the learned potential": 792, "constitutions ranked by DFT": 64, "forms that DFT began to relax": 18}, "other_forms": [{"form": "[Co(H₂PO₄)₃(H₂O)₂]⁻", "spin": "quartet", "shape": "trigonal bipyramidal", "donors": {"phosphoryl O of H₂PO₄": 3, "H₂O": 2}, "the_ligands'_movable_protons_are_on": {"phosphoryl O": 6}, "free_energy_above_it_with_no_outer_waters_kJ_per_mol": {"ωB97M-V": 17.6, "PBE0-D3(BJ)": 11.4, "r²SCAN-D4": 17.5, "LC-ωPBE-D3(BJ)": 13.7}}], "B3LYP-D4_harmonic_wavenumbers_cm⁻¹": "44 53 59 81 86 95 100 112 119 128 138 145 155 158 161 172 178 189 198 205 219 226 238 256 272 287 315 349 360 366 367 373 380 388 398 415 466 478 486 487 493 499 510 517 520 529 542 558 570 739 743 764 822 830 835 862 862 870 880 888 994 999 1031 1032 1060 1078 1131 1155 1168 1203 1246 1277 1578 1591 1594 3084 3267 3284 3344 3434 3648 3749 3752 3760 3802 3804 3829", "B3LYP-D4_atoms_Å": "Co 0.000 0.000 0.000; O 0.769 1.909 0.585; P 0.225 3.233 0.066; O -1.260 3.330 -0.083; O 0.951 3.562 -1.309; O 0.777 4.325 1.098; O 2.049 -0.492 -0.469; P 2.949 0.565 -1.078; O 2.322 1.436 -2.135; O 3.587 1.467 0.078; O 4.220 -0.213 -1.630; O 0.142 -0.712 1.920; P 1.336 -0.525 2.844; O 1.597 1.052 2.976; O 2.621 -1.119 2.091; O 1.277 -1.113 4.209; O -0.227 0.511 -2.075; O -2.003 0.732 0.285; O -0.737 -1.946 -0.522; H 1.527 2.815 -1.650; H 0.366 5.202 1.018; H 2.882 1.931 0.571; H 4.841 0.328 -2.147; H 1.305 1.533 2.155; H 2.550 -0.972 1.110; H -0.908 1.176 -2.256; H 0.631 0.910 -2.353; H -2.651 0.398 -0.354; H -1.942 1.709 0.129; H -1.608 -1.959 -0.950; H -0.827 -2.510 0.263", "its_clusters_with_outer_waters": [{"hydrogen_bonds_given_to_the_outer_waters": 6, "hydrogen_bonds_taken_from_them": 9, "ωB97M-V_charge_on_them_e": 0.03, "B3LYP-D4_bonds_to_the_centre_Å": {"phosphoryl O of H₂PO₄": [2.103, 2.133, 2.142], "H₂O": [2.117, 2.138, 2.169]}, "ωB97M-V_chemical_potential_less_that_with_no_outer_waters_kJ_per_mol": -46.7}], "the_first_cluster's_B3LYP-D4_atoms_Å": "Co 0.000 0.000 0.000; O 0.136 1.956 0.761; P -0.362 3.262 0.151; O -1.784 3.166 -0.358; O 0.616 3.682 -1.016; O -0.197 4.438 1.182; O 2.129 -0.133 0.021; P 3.065 1.008 -0.354; O 2.508 1.928 -1.422; O 3.444 1.827 0.955; O 4.474 0.458 -0.780; O -0.146 -0.572 2.059; P 1.013 -0.312 3.021; O 1.368 1.247 2.881; O 2.300 -1.084 2.471; O 0.818 -0.688 4.447; O 0.166 0.570 -2.086; O -2.119 0.243 -0.144; O -0.128 -2.046 -0.530; H 1.381 3.038 -1.155; H -0.860 4.454 1.968; H 2.852 1.663 1.722; H 4.540 0.094 -1.731; H 0.848 1.667 2.113; H 2.422 -0.866 1.502; H -0.548 1.173 -2.418; H 1.000 1.083 -2.125; H -2.508 -0.080 -0.998; H -2.237 1.213 -0.177; H -0.486 -2.203 -1.430; H -0.638 -2.583 0.116; O -1.919 2.146 -2.855; H -1.948 2.637 -1.994; H -1.796 2.813 -3.546; O -1.102 -3.079 1.798; H -0.888 -2.149 2.057; H -1.991 -3.262 2.134; O -3.112 -0.373 -2.609; H -2.398 -0.957 -2.947; H -2.828 0.527 -2.877; O 4.676 -0.383 -3.221; H 4.220 -1.228 -3.361; H 4.118 0.298 -3.680; O -1.844 4.461 3.150; H -2.607 3.989 2.748; H -1.450 3.796 3.771; O -0.767 -1.770 -3.189; H -0.233 -0.957 -3.042; H -0.394 -2.211 -3.967; O -1.829 -1.163 5.189; H -2.270 -0.540 4.583; H -0.878 -1.039 4.974; O -0.818 2.418 4.655; H 0.067 2.230 4.299; H -1.396 1.770 4.180; O -3.569 2.863 1.690; H -4.500 2.949 1.438; H -3.039 3.008 0.868; O -2.408 0.754 3.123; H -1.708 0.342 2.574; H -2.862 1.414 2.554; O 3.180 1.718 -4.068; H 2.907 1.861 -3.130; H 2.359 1.511 -4.539; O 1.539 -3.940 2.425; H 1.918 -3.042 2.457; H 0.589 -3.779 2.254"}], "run_times": ["a search by a learned potential (OrbMol-v2, with a cheap continuum), with single points by B3LYP-D4 in C-PCM water in PySCF (27 atoms): 1,168 s on 16 vCPUs (AMD EPYC).", "relaxation of the likeliest forms by B3LYP-D4 in C-PCM water, in PySCF, 4 runs (27 to 31 atoms): 2,613 to 4,578 s each on 16 vCPUs (AMD EPYC, Intel Xeon).", "a search by a learned potential (OrbMol-v2, with a cheap continuum), with single points and forces by B3LYP-D4 in C-PCM water in PySCF, 3 runs (27 to 34 atoms): 1,561 to 3,377 s each on 16 vCPUs (AMD EPYC).", "a search by a learned potential (OrbMol-v2, with a cheap continuum), with single points by B3LYP-D4 in C-PCM water in PySCF, 2 runs (3 to 7 atoms): 18 to 44 s each on 8 vCPUs (AMD EPYC).", "relaxation of the likeliest forms by B3LYP-D4 in C-PCM water, in PySCF, 2 runs (3 to 7 atoms): 17 to 50 s each on 4 vCPUs (AMD EPYC).", "vibrations by B3LYP-D4 in C-PCM water, in PySCF, 2 runs (3 to 7 atoms): 5 to 67 s each on 4 vCPUs (AMD EPYC).", "def2-TZVPD single points in PySCF, in four functionals in SMD water, and in ωB97M-V also in C-PCM and a vacuum, 3 runs (3 to 7 atoms): 11 to 94 s each on 4 vCPUs (AMD EPYC).", "def2-TZVPD single points in PySCF, in four functionals in SMD water, and in ωB97M-V also in C-PCM and a vacuum, 4 runs (27 to 28 atoms): 1,029 to 1,823 s each on 8 vCPUs (AMD EPYC).", "vibrations by B3LYP-D4 in C-PCM water, in PySCF, 5 runs (27 to 31 atoms): 1,287 to 1,595 s each on 32 vCPUs (AMD EPYC).", "a search of outer waters by a learned potential (OrbMol-v2, with a cheap continuum), 5 runs (43 to 67 atoms): 651 to 1,904 s each on 32 vCPUs (AMD EPYC).", "relaxation with outer waters by B3LYP-D4 in C-PCM water, in PySCF, 3 runs (63 to 67 atoms): 2,391 to 6,764 s each on 32 vCPUs (AMD EPYC).", "vibrations with outer waters by B3LYP-D4 in C-PCM water, in PySCF, 19 runs (43 to 67 atoms): 1,238 to 7,542 s each on 32 vCPUs (AMD EPYC, Intel Xeon).", "def2-TZVPD single points in PySCF, in three functionals in SMD water (63 atoms): 2,034 s on 32 vCPUs (Intel Xeon).", "relaxation with outer waters by B3LYP-D4 in C-PCM water, in PySCF, 3 runs (43 atoms): 320 to 361 s each on 16 vCPUs (AMD EPYC, Intel Xeon).", "def2-TZVPD single points in PySCF, in three functionals in SMD water, 3 runs (43 atoms): 411 to 801 s each on 16 vCPUs (AMD EPYC).", "a search by a learned potential (OrbMol-v2, with a cheap continuum and a closed-shell stand-in for the centre), with single points and forces by B3LYP-D4 in C-PCM water in PySCF (31 atoms): 3,798 s on 16 vCPUs (AMD EPYC).", "def2-TZVPD single points in PySCF, in four functionals in SMD water, and in ωB97M-V also in C-PCM and a vacuum, 3 runs (31 atoms): 1,335 to 1,559 s each on 16 vCPUs (AMD EPYC, Intel Xeon).", "a search of outer waters by a learned potential (OrbMol-v2, with a cheap continuum), with a closed-shell stand-in for the centre (67 atoms): 2,558 s on 32 vCPUs (AMD EPYC).", "def2-TZVPD single points in PySCF, in three functionals in SMD water (67 atoms): 1,855 s on 60 vCPUs (Intel Xeon)."]}